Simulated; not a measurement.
{"formula": "SrPd3Bi2", "space_group": "C2/m", "property": "plasma frequency and Fermi velocity", "method": {"name": "r²SCAN", "program": "The DFT code and BoltzTraP2 26.3.1", "known_error": "In our tests on 28 metals, its plasma frequencies missed the measured ones by 13% in the median and were mostly too high, most of all in the magnets Fe and FeSn, at 1.7 and 2.6 times the measured."}, "notes": ["BoltzTraP2 interpolated the bands from 4978 irreducible k-points. The sums over the Fermi surface are at 300 K, without spin–orbit coupling. The plasma frequency is Drude's, unscreened. All electrons are taken to have one mean free path λ, which isn't calculated. Correlations that make electrons heavier are left out."], "structure": {"cell": {"a": 17.139, "b": 4.815, "c": 6.735, "beta": 99.96}, "sites": [["Sr", "4i", 0.1181, 0, 0.1555], ["Pd", "4i", 0.069, 0, 0.6383], ["Pd", "4i", 0.2955, 0, 0.1006], ["Pd", "4i", 0.3663, 0, 0.5038], ["Bi", "4i", 0.2301, 0, 0.6982], ["Bi", "4i", 0.4809, 0, 0.2399]], "relaxed_in": "r²SCAN", "starting_structure": "a calculated one from the Alexandria database"}, "values": {"plasma_frequency_eV": 3.76, "rms_fermi_velocity_1e5_m_per_s": 5.24, "resistivity_times_mean_free_path_1e-16_ohm_m2": 19.4, "lowest_plasma_frequency_eV": 2.84, "highest_plasma_frequency_eV": 4.51, "resistivity_times_mean_free_path_along_best_axis_1e-16_ohm_m2": 13.5, "resistivity_times_mean_free_path_along_worst_axis_1e-16_ohm_m2": 32.9}, "ground_state": {"method": "r²SCAN", "program": "dft", "energy_above_hull_meV_per_atom": 6, "magnetic_order": "none"}, "notes_on_the_results": {"notes": ["The plasma frequency is 4.51 eV along b, 3.74 at 8° from [10−1] and 2.84 at 28° from the normal to the ab plane, with a root mean square of 3.76. On their own k-mesh, these sums have 0.45 states per eV and atom at the Fermi level.", "The resistivity times λ is 13.5 × 10⁻¹⁶ Ω m² along b, 19.8 at 13° from [10−1] and 32.9 at 33° from the normal to the ab plane, with a harmonic mean of 19.4."]}, "run_times": {"this_property": ["r²SCAN single point with band energies, 14 runs (12 atoms, 196 k-points): from 18 s (bands at 82 k-points) to 66 s (bands at 995 k-points) on 16 vCPUs (AMD EPYC), summing to 11 min.", "BoltzTraP2, band interpolation and Boltzmann transport, 4 runs (12 atoms, 6 bands): from 3 s (82 irreducible k-points) to 11 s (1,602 irreducible k-points) on 4 vCPUs, summing to 22 s.", "BoltzTraP2, band interpolation and Boltzmann transport (12 atoms, 6 bands, 4,978 irreducible k-points): 55 s on 32 vCPUs (AMD EPYC).", "Together these used 3.5 vCPU-hours."]}}